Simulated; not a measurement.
{"material": "amorphous Si₆₃Al₂₂La₁₅ oxynitride with 24% N", "family": "silicate glasses and oxynitrides", "design": {"base": "Si", "second": "Al", "second_percent": 22, "third": "La", "third_percent": 15, "fourth": null, "fourth_percent": 0, "nitrogen": 24}, "nominal_atomic_percent": {"Al": 8.4, "La": 5.72, "N": 14.84, "O": 47.0, "Si": 24.04}, "method": "One cell of this glass, which learned potentials quenched from the melt and DFT then relaxed. One cell's values scatter about the glass's. Springs kept the hot anions from pairing. So fast a quench leaves more disorder than a real glass has, and the composition may really crystallise or unmix. VASP then calculated the cells in r²SCAN+rVV10 at one k-point, without spin. A cell counts as relaxed if no force is over 0.15 eV/Å. A learned potential proposes how the ions follow a strain or a field, and directions in which it slides are pinned. That can leave one cell's modulus a fifth too high. The moduli are Voigt's averages, an upper bound. Neighbours are counted within 1.32 times the cation's usual distance to its three nearest anions, and their means are over the cations. The mean bond length averages each kind of bond's median. The formation energy is from the elements' crystals and molecules, whose runs had their own cutoff and k-meshes, with no correction. The electrons' responses are plain r²SCAN's. The spectrum is of independent electrons on a finer mesh, with the empty bands raised by HSE06's shift. Tauc's line is fitted where α is 30,000 to 200,000 per cm, and no gap is given where it ends well below the cells' lowest transitions. The index is at 633 nm, from ε∞ in a finite field, with that spectrum's dispersion.", "check_against_measurements": {"summary": "Against measurements on dense films and bulk glasses of oxides and oxynitrides, this method's mean error, and its root-mean-square error in a change, were: density 1% low and 5% (45 cases); Young's modulus 18% low and 21% (29 cases); index 1% high and 3% (34 cases); dielectric constant κ 3% low and 37% (76 cases); Tauc gap 13% low and 23% (31 cases, and 1 with no value). Over amorphous materials of all sorts, they were 1% high and 2% for 50 bond lengths, and 1% high and 13% for 53 coordination numbers. No formation energy or thermal conductivity was compared.", "properties": {"density": {"bar": "met", "least_change_taken_as_resolved": "12%"}, "Young's modulus": {"bar": "missed, with an error in a change of 21% (23% among films), against a bar of 11% and 64% for predicting no change", "least_change_taken_as_resolved": "26%"}, "refractive index": {"bar": "missed, with an error in a change of 4.1% among films, against a bar of 3.5% and 19% for predicting no change", "least_change_taken_as_resolved": "7%"}, "dielectric constant κ": {"bar": "missed, with an error in a change of 37% (45% among films), against a bar of 15% and 90% for predicting no change", "least_change_taken_as_resolved": "45%"}, "Tauc gap": {"bar": "missed, with an error in a change of 23%, against a bar of 9% and 39% for predicting no change", "least_change_taken_as_resolved": "26%"}, "mean bond length": {"bar": "missed, with an error in a change of 2.7% among films, against a bar of 2% and 22% for predicting no change", "least_change_taken_as_resolved": "4%"}, "mean coordination number": {"bar": "missed, with an error in a change of 13% (15% among films), against a bar of 10% and 69% for predicting no change", "least_change_taken_as_resolved": "17%"}}}, "atoms_in_the_cell": {"Al": 8, "La": 6, "N": 14, "O": 46, "Si": 23}, "density_g_per_cm3": 3.503, "youngs_modulus_gpa": 96.312, "mean_coordination": 4.514, "mean_bond_length_angstrom": 1.928, "formation_energy_ev_per_atom": -2.682, "bulk_modulus_gpa": 58.063, "shear_modulus_gpa": 39.358, "failures": [], "structure_from_the_learned_potential": {"cubic_cell_side_angstrom": 10.774, "positions_angstrom": {"Al": [[4.145, 7.997, 3.273], [8.593, 0.066, 8.043], [0.761, 10.224, 6.914], [8.976, 8.441, 3.707], [5.148, 3.341, 7.922], [0.562, 0.834, 4.005], [8.77, 0.204, 2.206], [9.645, 8.322, 8.411]], "La": [[6.974, 6.339, 9.675], [6.76, 1.664, 0.122], [4.542, 6.35, 6.077], [10.325, 2.925, 9.027], [4.436, 4.809, 2.825], [2.565, 2.649, 5.796]], "N": [[0.836, 8.532, 1.172], [6.55, 3.248, 2.572], [1.031, 10.22, 5.12], [5.236, 10.359, 10.685], [3.553, 0.271, 5.785], [9.369, 10.071, 0.669], [8.705, 10.213, 3.898], [5.346, 9.872, 7.88], [9.106, 3.253, 6.921], [0.581, 6.066, 1.061], [9.405, 7.582, 10.156], [2.69, 6.583, 7.492], [10.516, 5.086, 5.4], [0.535, 3.28, 0.592]], "O": [[10.158, 9.971, 8.009], [8.7, 1.927, 1.86], [1.95, 9.187, 7.617], [8.229, 0.498, 6.435], [8.362, 1.278, 9.253], [8.849, 7.812, 2.116], [4.999, 1.77, 7.349], [7.065, 8.418, 0.346], [4.688, 1.378, 2.673], [1.091, 7.496, 9.414], [5.277, 8.816, 2.289], [8.348, 5.858, 6.964], [5.25, 5.461, 0.359], [0.184, 0.295, 2.324], [3.758, 4.22, 7.289], [3.358, 3.64, 0.901], [1.224, 4.116, 7.824], [7.919, 9.071, 8.173], [2.199, 2.223, 9.722], [9.114, 4.462, 1.783], [5.1, 6.609, 3.888], [1.157, 1.021, 7.788], [6.567, 1.048, 4.504], [10.335, 7.373, 7.151], [0.728, 4.372, 3.034], [3.429, 8.403, 4.882], [4.745, 3.137, 4.569], [0.105, 2.251, 5.063], [2.157, 1.72, 3.672], [3.031, 5.057, 9.625], [1.056, 10.704, 10.324], [6.424, 4.363, 7.41], [2.99, 7.068, 2.268], [2.523, 5.022, 4.731], [3.43, 0.188, 8.769], [2.553, 1.24, 1.227], [8.308, 4.454, 9.188], [5.118, 3.318, 9.682], [8.964, 7.307, 4.93], [3.614, 8.371, 9.439], [2.987, 10.133, 3.198], [7.03, 10.706, 1.697], [6.097, 7.346, 7.615], [8.721, 3.368, 4.178], [0.822, 6.934, 3.667], [6.769, 9.301, 5.689]], "Si": [[7.584, 10.678, 5.095], [4.407, 0.306, 7.162], [8.255, 3.309, 2.629], [8.698, 8.527, 0.668], [6.038, 9.546, 1.127], [8.054, 4.359, 7.542], [2.502, 5.037, 8.079], [0.28, 10.146, 0.946], [9.795, 3.451, 5.403], [2.055, 2.641, 0.535], [0.243, 7.333, 10.766], [1.919, 0.718, 9.193], [2.706, 9.888, 4.88], [2.349, 7.888, 8.447], [3.155, 0.898, 2.684], [5.742, 2.18, 3.68], [4.477, 9.744, 9.375], [9.614, 6.41, 6.08], [10.77, 4.522, 1.579], [1.383, 7.207, 2.142], [0.999, 5.399, 4.284], [6.545, 8.86, 7.253], [4.213, 4.42, 10.488]]}}, "structure_relaxed_by_dft": {"cubic_cell_side_angstrom": 10.759, "positions_angstrom": {"Al": [[4.137, 8.006, 3.268], [8.56, 0.069, 8.049], [0.744, 10.215, 6.905], [8.881, 8.39, 3.704], [5.149, 3.336, 7.898], [0.564, 0.832, 4.001], [8.775, 0.195, 2.205], [9.648, 8.317, 8.393]], "La": [[6.963, 6.336, 9.659], [6.73, 1.693, 0.16], [4.554, 6.302, 6.049], [10.333, 2.907, 9.027], [4.455, 4.82, 2.805], [2.576, 2.631, 5.789]], "N": [[0.846, 8.513, 1.154], [6.543, 3.24, 2.546], [1.038, 10.213, 5.117], [5.206, 10.379, 10.693], [3.565, 0.259, 5.759], [9.364, 10.056, 0.659], [8.684, 10.171, 3.893], [5.345, 9.858, 7.878], [9.098, 3.235, 6.928], [0.585, 6.048, 1.055], [9.395, 7.566, 10.133], [2.712, 6.582, 7.473], [10.507, 5.083, 5.402], [0.521, 3.253, 0.601]], "O": [[10.135, 9.984, 8.017], [8.707, 1.922, 1.898], [1.948, 9.198, 7.615], [8.207, 0.491, 6.433], [8.303, 1.28, 9.26], [8.804, 7.798, 2.097], [4.991, 1.773, 7.313], [7.045, 8.427, 0.314], [4.693, 1.364, 2.667], [1.081, 7.481, 9.373], [5.29, 8.798, 2.289], [8.383, 5.855, 7.039], [5.236, 5.448, 0.353], [0.186, 0.282, 2.329], [3.756, 4.212, 7.286], [3.348, 3.63, 0.907], [1.222, 4.111, 7.813], [7.908, 9.052, 8.161], [2.198, 2.228, 9.705], [9.101, 4.463, 1.791], [5.11, 6.614, 3.871], [1.162, 1.038, 7.759], [6.565, 1.057, 4.494], [10.333, 7.432, 7.082], [0.742, 4.361, 3.034], [3.426, 8.375, 4.887], [4.748, 3.15, 4.555], [0.101, 2.254, 5.037], [2.164, 1.703, 3.657], [3.004, 5.056, 9.618], [1.05, 10.701, 10.299], [6.42, 4.364, 7.387], [2.995, 7.059, 2.268], [2.537, 5.015, 4.732], [3.43, 0.202, 8.752], [2.563, 1.22, 1.214], [8.264, 4.416, 9.214], [5.087, 3.309, 9.657], [8.872, 7.234, 4.91], [3.601, 8.375, 9.442], [2.997, 10.09, 3.188], [7.033, 10.693, 1.698], [6.081, 7.328, 7.598], [8.685, 3.392, 4.197], [0.825, 6.924, 3.66], [6.743, 9.288, 5.677]], "Si": [[7.573, 10.661, 5.083], [4.416, 0.299, 7.135], [8.246, 3.311, 2.64], [8.681, 8.52, 0.648], [6.028, 9.547, 1.123], [8.051, 4.339, 7.557], [2.498, 5.041, 8.058], [0.284, 10.126, 0.94], [9.78, 3.452, 5.407], [2.046, 2.623, 0.542], [0.251, 7.313, 10.738], [1.917, 0.721, 9.167], [2.7, 9.858, 4.881], [2.354, 7.887, 8.425], [3.163, 0.875, 2.674], [5.742, 2.182, 3.665], [4.469, 9.747, 9.375], [9.599, 6.407, 6.075], [10.758, 4.507, 1.583], [1.385, 7.195, 2.132], [1.007, 5.391, 4.284], [6.537, 8.844, 7.242], [4.187, 4.41, 10.47]]}}, "run_times": ["melt and quench on the learned potential PET-MAD-S 1.6 (with VASP's single points, to correct its pressure), 6 runs (97 to 102 atoms): 5,302 to 5,959 s each on 4 vCPUs (AMD EPYC).", "r²SCAN+rVV10 relaxation in VASP, 6 runs (97 to 102 atoms): 241 to 548 s each on 16 vCPUs (AMD EPYC, Intel Xeon).", "r²SCAN response to a field in VASP, 4 runs (97 to 102 atoms): 1,457 to 2,868 s each on 16 vCPUs (AMD EPYC).", "r²SCAN+rVV10 force constants in VASP, 4 runs (97 to 102 atoms): 577 to 710 s each on 16 vCPUs (AMD EPYC).", "r²SCAN+rVV10 elastic constants in VASP, 6 runs (97 to 102 atoms): 723 to 1,202 s each on 16 vCPUs (AMD EPYC, Intel Xeon).", "HSE06 levels in VASP, 4 runs (97 to 102 atoms): 126 to 222 s each on 16 vCPUs (AMD EPYC, Intel Xeon).", "r²SCAN optical spectrum in VASP, 4 runs (97 to 102 atoms): 635 to 982 s each on 16 vCPUs (AMD EPYC)."]}